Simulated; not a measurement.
{"formula": "Sc2Pt2Au", "space_group": "P4/mbm", "property": "Mössbauer parameters", "of": {"nucleus": "197Au"}, "method": {"name": "r²SCAN", "program": "dft", "known_error": "Those of linear gold(I) were 11 to 38% too small, and those of square-planar gold(III) up to 1.9 mm/s off, most of all where the measured one is near zero."}, "notes": ["Spin–orbit coupling is left out, which can move the gradients at and beside Pt and Au. In our tests it moved some heavy elements' by next to nothing, and Bi's in Bi₂Se₃ by over half.", "The line was fitted to shifts from −1.47 to +2.45 mm/s, so one outside that range may be further off."], "values": {"sites": {"Au": {"isomer_shift_mm_per_s": null, "quadrupole_splitting_mm_per_s": 2.95, "Vzz_1e21_V_per_m2": 27.9, "asymmetry": 0, "Vzz_axis": "along c"}}}, "structure": {"cell": {"a": 7.401, "c": 3.344}, "sites": [["Sc", "4g", 0.1665, 0.6665, 0], ["Pt", "4h", 0.3663, 0.8663, 0.5], ["Au", "2b", 0, 0, 0.5]], "relaxed_in": "r²SCAN", "starting_structure": "a calculated one from the Alexandria database"}, "ground_state": {"method": "r²SCAN", "program": "dft", "energy_above_hull_meV_per_atom": 40, "magnetic_order": "none"}, "notes_on_the_results": {"notes": ["The parameters are for atoms at rest. Velocities are for the γ ray of 77.3 keV. The splitting has the sign of eQVzz, for the ground level's tabulated quadrupole moment Q of +547 mb (Stone, IAEA, INDC(NDS)-0833, 2021).", "At Au the isomer shift comes out as +2.75 mm/s.", "By Löwdin's projections in the DFT code, Au's d orbitals hold 9.69 electrons, and dxy + dx²−y² − (dxz + dyz)/2 − dz² is −0.06, with z along the axis of Vzz. These counts move charge from anions to cations, so they compare only between sites with like neighbours, and to about 0.03 electron. A positive imbalance makes Vzz more positive, but uneven p orbitals, which aren't counted, often outweigh it.", "The isomer shift is against a source in Pt, from the density at the nucleus by a straight line that is fitted to the measured shifts of 12 sites. It misses those by nearly a fifth of their range, so the shift isn't given as a value."]}, "run_times": {"this_property": ["r²SCAN single point with electric field gradients (10 atoms, 2,160 k-points): 1.8 min on 4 vCPUs (Intel Xeon).", "r²SCAN single point with electric field gradients on a coarser k-mesh as a check (10 atoms, 936 k-points): 98 s on 4 vCPUs (Intel Xeon).", "r²SCAN single point (10 atoms, 500 k-points): 28 s on 4 vCPUs (AMD EPYC).", "Together these used 16 vCPU-minutes."]}}